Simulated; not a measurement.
{"formula": "BiPO4", "space_group": "I4_1/amd", "property": "refractive index and optical absorption", "method": {"name": "r²SCAN with spin–orbit coupling, by independent particles, with the shift that would give HSE06's gap without the coupling, and without excitons, local fields or phonons", "program": "dft", "known_error": "In our tests it missed 15 measured gaps of compounds of Tl, Pb or Bi by 0.4 eV on average, mostly too low, and eight refractive indices were 4% too high."}, "notes": ["Each transition is smeared by 0.1 eV, which limits how well an onset is placed.", "Local fields, which are strong in a molecule or a molecular ion, would lower the index most along its bonds, and can halve the birefringence.", "The remaining notes are on the crystal's structure and ground state.", "With spin–orbit coupling a gap in r²SCAN is usually too narrow, so it needn't be nearer the real one than the gap without."], "caution": "The crystal's structure or ground state is in some doubt; see the notes after the results.", "values": {"refractive_index_at_long_wavelengths": 2.0, "electronic_permittivity": 3.99, "refractive_index_at_589_nm": 2.05, "refractive_index_at_589_nm_by_polarisation": {"across c": 2.01, "along c": 2.13}, "birefringence_at_long_wavelengths": 0.119, "birefringence_at_589_nm": 0.125, "abbe_number": 28, "onset_of_direct_absorption_at_1_per_μm_eV": 4.91, "onset_above_band_gap_eV": 0.01, "onset_of_direct_absorption_at_10_per_μm_eV": 5.01, "direct_absorption_at_589_nm_per_μm": 0, "efficiency_of_an_ideal_solar_cell_0.5_μm_thick_by_direct_absorption_percent": 0.0}, "structure": {"origin_choice": 2, "cell": {"a": 7.115, "c": 6.2}, "sites": [["Bi", "4a", 0, 0.75, 0.125], ["P", "4b", 0, 0.25, 0.375], ["O", "16h", 0, 0.0796, 0.2203]], "relaxed_in": "r²SCAN", "starting_structure": "a calculated one from the Alexandria database"}, "ground_state": {"method": "r²SCAN", "program": "dft", "energy_above_hull_meV_per_atom": 31, "magnetic_order": "none"}, "notes_on_the_results": {"notes": ["Every transition is moved up by 0.82 eV, which without the coupling would make the least direct gap 6.04 eV, as in HSE06. The coupling narrows r²SCAN's least direct gap by 1.13 eV, to 4.09 eV, which the shift makes 4.91 eV. It narrows r²SCAN's band gap by 1.00 eV, and the same change turns the 5.89 eV in HSE06 into 4.90 eV.", "Up to 12 eV, the mean ε₂, smoothed by 0.1 eV, has peaks of 4.8 at 5.4 eV, 4.1 at 7.4 eV and 4.9 at 9.3 eV.", "Without the coupling, by the same functional and shift, absorption would reach 1 per μm at 6.04 eV, which is 0.15 eV above its band gap of 5.89 eV; the index at 589 nm would be 1.99; the Abbe number would be 37.1; a film's efficiency would be 0.0%.", "The remaining notes are on the crystal's structure and ground state.", "The crystal lies 31 meV per atom above another structure of this formula, one from the Materials Project in space group P2_1/c.", "Without spin–orbit coupling, a wide gap in r²SCAN of an oxide of Bi is typically within about 10% of the measured edge of absorption."]}, "run_times": {"this_property": ["r²SCAN single point (12 atoms, 4×4×4 k-mesh): 5 s on 4 vCPUs (Intel Xeon).", "HSE06 single point with band energies (12 atoms, 32 k-points, bands at 6 k-points): 13 s on 16 vCPUs (AMD EPYC).", "r²SCAN+SOC single point with band energies (12 atoms, 4×4×4 k-mesh, with a search for the band edges over many further k-points): 8 s on 16 vCPUs (AMD EPYC).", "r²SCAN+SOC single point with independent-particle optics (12 atoms, 5×5×5 k-mesh, 25×25×25 k-mesh for the optics, 158 bands): 11 min on 16 vCPUs (AMD EPYC).", "r²SCAN single point with independent-particle optics (12 atoms, 5×5×5 k-mesh, 25×25×25 k-mesh for the optics, 79 bands): 3.5 min on 16 vCPUs (Intel Xeon).", "r²SCAN single point with independent-particle optics (12 atoms, 5×5×5 k-mesh, 79 bands, k·p interpolation between the k-points): 43 s on 4 vCPUs (Intel Xeon).", "Together these used 4.0 vCPU-hours."]}}